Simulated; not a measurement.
{"formula": "CuIn4", "space_group": "P4/mmm", "property": "orbital make-up of the electronic states", "method": {"name": "r²SCAN, with Löwdin's projections of the states", "program": "our DFT code", "known_error": "In our tests on 61 crystals, our DFT code and VASP agreed within 0.05 eV on a centre and 1 point on a share nine times in ten, but another choice of orbitals often changes a share by 10 to 60% of itself, and typically moves a centre by 0.1 eV, or by 0.3 for an early metal's d and 0.7 for a metal's p."}, "notes": ["Our DFT code projects the states on free atoms' orbitals, made orthogonal by Löwdin's method, and our own script averages over energy, so counts and shares are approximate.", "A shell's centre is the mean energy of the middle 80% of its filled states, over all its element's atoms, and its marks are the means around their 10% and 90% points. Its count includes its share of the bonds, so a formally empty shell has one too.", "Energies are from the Fermi level, and states are counted down to −12 eV, or −17 for In 5s and In 5p. A shell may have gaps between its marks, so its centre is a mean and needn't be a level. Weight in a distant band can pull a mark far out, and the centre too.", "Densities of states are of both spins, and are converged to about 5%, except beside narrow peaks and in dips. Those at the Fermi level are averaged over about 0.1 eV, so beside a steep edge they take in its tail.", "The rest of the states lies in shells that aren't named, such as most elements' outer s, or in no orbital, as between the atoms. Most metals' empty p shells aren't projected on, so their neighbours' counts and shares take in part of that weight.", "These states are calculated without spin–orbit coupling, which would split In 5p."], "structure": {"cell": {"a": 4.412, "c": 6.129}, "sites": [["Cu", "1a", 0, 0, 0], ["In", "4i", 0, 0.5, 0.2592]], "relaxed_in": "r²SCAN", "starting_structure": "a calculated one from the Alexandria database"}, "values": {"filled_shells": {"Cu 3d": {"electrons_per_atom": 9.7, "centre_eV": -3.58, "lower_mark_eV": -4.3, "upper_mark_eV": -2.8}, "In 5s": {"electrons_per_atom": 1.2, "centre_eV": -5.32, "lower_mark_eV": -8.5, "upper_mark_eV": -1.4}, "In 5p": {"electrons_per_atom": 2.0, "centre_eV": -3.17, "lower_mark_eV": -7.4, "upper_mark_eV": -0.5}}, "states_at_the_fermi_level_per_eV_per_atom": 0.38, "mean_states_per_eV_per_atom_in_ranges_from_the_fermi_level": {"−1.5 to 0 eV": 0.44, "−0.3 to 0 eV": 0.39, "0 to 0.3 eV": 0.36, "0 to 1.5 eV": 0.36}, "shares_at_the_fermi_level_percent": {"In 5p": 77, "In 5s": 14, "Cu 3d": 4, "the rest": 5}, "states_at_the_fermi_level_per_eV_per_atom_of_its_element": {"Cu 3d": 0.077, "In 5s": 0.068, "In 5p": 0.37}}, "ground_state": {"method": "r²SCAN", "program": "our DFT code", "energy_above_hull_meV_per_atom": 34, "magnetic_order": "none"}, "notes_on_the_results": {"notes": ["Within 1.5 eV of the Fermi level the density of states, per eV and atom and averaged over about 0.1 eV, is highest (0.48) at −0.75 eV. Within 1.5 eV of the Fermi level it is lowest (0.31) at +1.25 eV.", "The remaining notes are on the crystal's structure and ground state.", "The crystal's relaxation began in space group P4/nbm with 10 atoms in the primitive cell, and ended within 0.03 Å of the higher symmetry of space group P4/mmm."]}, "run_times": {"this_property": ["Our DFT code, r²SCAN single point with density of states (5 atoms, 384 k-points, 2,475-point k-mesh for the density of states): 43 s on 4 vCPUs (Intel Xeon)."]}}